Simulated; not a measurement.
{"formula": "CaV(CO3)2", "space_group": "R-3", "property": "orbital make-up of the electronic states", "method": {"name": "r²SCAN+U (U = 1 eV on V), with Löwdin's projections of the states", "program": "our DFT code", "known_error": "In our tests on eleven compounds of Cr to Ni, VASP's U, which acts on other orbitals than our DFT code's, gave the d states 1 to 9 points more of the valence edge, in one made the lowest empty state another band's, and moved the d states' centre up by up to 0.4 eV and the anion's p down by up to 0.6 in the five where those were compared, while another choice of orbitals often changes a share by 10 to 60% of itself."}, "notes": ["Our DFT code projects the states on free atoms' orbitals, made orthogonal by Löwdin's method, and our own script averages over energy, so counts and shares are approximate.", "A shell's centre is the mean energy of the middle 80% of its filled states, over all its element's atoms, and its marks are the means around their 10% and 90% points. Its count includes its share of the bonds, so a formally empty shell has one too.", "What a shell has below the lowest energy that is counted, as in the 2s bands of N, O and F, is left out, so its count can be short.", "Energies are from the valence-band top, and states are counted down to −12 eV. A shell may have gaps between its marks, so its centre is a mean and needn't be a level. Weight in a distant band can pull a mark far out, and the centre too.", "The U lowers the filled states of the shell that it acts on and raises the empty ones, so these figures depend on its size.", "The shares of the highest filled and the lowest empty state are means over any states that are degenerate with them. Those within 0.3 eV can differ, since a flatter band nearby can outweigh that state.", "The rest of the states lies in shells that aren't named, such as most elements' outer s, or in no orbital, as between the atoms. Most metals' empty p shells aren't projected on, so their neighbours' counts and shares take in part of that weight.", "The empty d shell of Ca is projected on for the shares, and not for the counts.", "The d shell of Ca is wide enough to take in part of the neighbours' states, so its weight in the filled states can be too high.", "The remaining notes are on the crystal's structure and ground state.", "In our tests on oxides, the gap in r²SCAN with a U missed measured ones by 0.5 eV on average, and was about as often too wide as too narrow.", "r²SCAN+U can choose the wrong magnetic order, or give one to a crystal that really has none."], "caution": "The crystal's structure or ground state is in some doubt; see the notes after the results.", "values": {"filled_shells": {"V 3d": {"electrons_per_atom": 3.5, "centre_eV": -0.79, "lower_mark_eV": -6.1, "upper_mark_eV": -0.1}, "C 2p": {"electrons_per_atom": 1.4, "centre_eV": -8.76, "lower_mark_eV": -9.3, "upper_mark_eV": -7.9}, "O 2p": {"electrons_per_atom": 4.8, "centre_eV": -5.95, "lower_mark_eV": -9.8, "upper_mark_eV": -3.4}}, "shares_within_0.3_eV_of_the_valence_band_top_percent": {"V 3d": 91, "O 2p": 7, "C 2p": 1, "the rest": 1}, "shares_within_0.3_eV_of_the_conduction_band_bottom_percent": {"C 2p": 38, "V 3d": 26, "O 2p": 23, "Ca 3d": 8, "the rest": 5}, "shares_of_the_highest_filled_state_percent": {"V 3d": 89, "O 2p": 10, "the rest": 1}, "shares_of_the_lowest_empty_state_percent": {"C 2p": 36, "V 3d": 30, "O 2p": 22, "Ca 3d": 9, "the rest": 3}, "other_spins_edge_below_the_valence_band_top_eV": 2.93, "other_spins_edge_above_the_conduction_band_bottom_eV": 0.2, "top_and_bottom_have_opposite_spins": false}, "structure": {"cell": {"a": 4.872, "c": 16.019}, "sites": [["Ca", "3a", 0, 0, 0], ["V", "3b", 0, 0, 0.5], ["C", "6c", 0, 0, 0.2438], ["O", "18f", 0.0224, 0.2744, 0.2447]], "relaxed_in": "r²SCAN+U (U = 1 eV on V)", "starting_structure": "a calculated one from the Open Quantum Materials Database"}, "ground_state": {"method": "r²SCAN+U", "program": "our DFT code", "energy_above_hull_meV_per_atom": 15, "magnetic_order": "ferromagnetic", "kind_of_order_is_decided_in_this_method": false}, "notes_on_the_results": {"notes": ["The remaining notes are on the crystal's structure and ground state.", "The magnetic order is undecided, since the lowest states are too close to rank with confidence.", "The gap depends on the order: in r²SCAN+U and on the same k-points, another state, with opposed spins and no net moment, has a gap that is 0.08 eV wider."]}, "run_times": {"this_property": ["Our DFT code, r²SCAN+U single point with density of states, 2 runs (10 atoms, 6×6×6 k-mesh, 14×14×14 k-mesh for the density of states, spin-polarised): 31 to 36 s each on 16 vCPUs (AMD EPYC).", "Of these, the runs added for the analysis of the shells (methods run: r²SCAN+U) used 8.3 vCPU-minutes.", "Of these, the runs added for the analysis of the band edges (methods run: r²SCAN+U) used 9.6 vCPU-minutes.", "A calculation may also rest on runs that weren't added for it."]}}